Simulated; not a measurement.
{"molecule": "AgH", "what": "The cross section and rate for the ionisation of silver monohydride by electrons, with its polarisability, in the gas", "formula": "HAg", "about": "Each species is calculated as one molecule in vacuum, in its lowest form found. Molecules are chosen to fill series, and some have never been made.", "series": ["The ions of MH, in the gas", "The ions of AgX, in the gas"], "method": {"structure": "The lowest form found of the neutral, a singlet, from starts that the learned potential OrbMol-v2 proposed. It was relaxed in ωB97X-D3(BJ), in PySCF.", "cross_section": "The binary-encounter-Bethe (BEB) model of Kim and Rudd (Phys. Rev. A 50, 3954), a formula with no fitted constant, on the binding and kinetic energies of Hartree–Fock orbitals from PySCF 2.15.1. Those are in def2-TZVP. The level with the largest share (98%) of the orbital that ωB97X-D3(BJ)'s ion lacks is moved to ωB97M-V's vertical ionisation energy, as is any that lies above that, and the others keep Hartree–Fock's energies, which are often too deep. The rates depend strongly on those levels, so they're rougher than the peak. It's the total over all the ions that a collision gives, but leaves out excitation followed by autoionisation. Orbitals of like energies are listed together. Atoms beyond Ne have that basis uncontracted, and SBKJC core potentials, after Huo and Kim (Chem. Phys. Lett. 319, 576). Ionisation from those cores is left out.", "on_G₀W₀'s_levels": "The same sum, on ωB97X-D3(BJ)'s orbitals in that basis, with their binding energies from PySCF's G₀W₀ (density-fitted, by analytic continuation), and with no level moved. Each estimates a band of the photoelectron spectrum, without spin–orbit coupling, though beyond about 20 eV a real band often breaks up into satellites. Levels that DFT puts deeper than 40 eV only keep DFT's energies, and are marked so. A level's make-up is Löwdin's, in the free atoms' orbitals.", "dipole_and_polarisability": "ωB97M-V without its VV10 term, in PySCF, with all electrons in x2c-TZVPPall and diffuse functions. The polarisability is the electronic part alone, from the dipole in small static fields."}, "checks_against_measurements": ["On 1 measured peak cross section of a transition metal's compound, BEB on Hartree–Fock's levels is off by 0.30 Å² (2.0%), but that is too few to judge. BEB on G₀W₀'s levels is off by 9.7%.", "The rates, and the cross sections away from the peak, aren't checked.", "On 23 measured first photoelectron bands of transition metals' compounds (mostly closed shells), G₀W₀ is off by a mean of 0.25 eV (2.6%) and at most 0.7 eV, which passes the limit of 5% that was set beforehand. Their deeper levels aren't checked.", "On 16 measured polarisabilities (of hydrides, halides, three metallocenes and OsO4), ωB97M-V is off by a mean of 0.31 Å³ (3.6%), which passes the limit of 6% that was set beforehand, as do its trends. It had no case like this one, so this counts as unchecked."], "vertical_ionisation_energy_eV": {"ωB97M-V": 9.25, "PBE0-D3(BJ)": 9.27, "r²SCAN-D4": 9.34, "B2GP-PLYP-D3(BJ)": 9.28, "CCSD(T)": 9.37}, "Hartree–Fock_orbitals_[binding_eV,kinetic_eV,electrons]": [[8.8, 22.3, 2, "moved to the ionisation energy"], [14.3, 93.3, 8], [15.1, 79.6, 2], [74.8, 75.6, 6], [116.5, 50.6, 2]], "BEB_cross_section_Å²": {"10 eV": 0.146, "12 eV": 0.545, "15 eV": 1.13, "20 eV": 2.42, "30 eV": 4.04, "50 eV": 5.28, "70 eV": 5.55, "100 eV": 5.49, "200 eV": 4.6, "500 eV": 2.88, "1000 eV": 1.8}, "its_peak": {"eV": 79, "Å²": 5.57}, "BEB_rate_coefficient_for_Maxwellian_electrons_m³_per_s": {"kT = 2 eV": {"value": 2.5e-16, "with_the_methods'_highest_and_lowest_ionisation_energies": [2.3e-16, 2.5e-16]}, "kT = 3 eV": {"value": 1.7e-15, "with_the_methods'_highest_and_lowest_ionisation_energies": [1.6e-15, 1.7e-15]}, "kT = 5 eV": {"value": 9.3e-15, "with_the_methods'_highest_and_lowest_ionisation_energies": [9e-15, 9.3e-15]}, "kT = 10 eV": {"value": 4.3e-14, "with_the_methods'_highest_and_lowest_ionisation_energies": [4.2e-14, 4.3e-14]}}, "on_G₀W₀'s_levels": {"G₀W₀_levels_[binding_eV,kinetic_eV,electrons,make-up]": [[9.1, 28.5, 2, "44% H 1s, 36% Ag 5s"], [12.5, 92.1, 8, "100% Ag 4d"], [13.4, 72.4, 2, "79% Ag 4d"], [65.2, 76.2, 6, "100% Ag 4p", "DFT's"], [103.0, 51.5, 2, "99% Ag 4s", "DFT's"]], "BEB_cross_section_Å²": {"10 eV": 0.168, "12 eV": 0.535, "15 eV": 1.44, "20 eV": 2.91, "30 eV": 4.69, "50 eV": 6.04, "70 eV": 6.35, "100 eV": 6.28, "200 eV": 5.26, "500 eV": 3.28, "1000 eV": 2.04}, "its_peak": {"eV": 79, "Å²": 6.37}, "BEB_rate_coefficient_for_Maxwellian_electrons_m³_per_s": {"kT = 2 eV": 2.8e-16, "kT = 3 eV": 1.9e-15, "kT = 5 eV": 1.1e-14, "kT = 10 eV": 5e-14}, "agreement": "Its first level, at 9.06 eV, is 2% below ωB97M-V's vertical ionisation energy. Its peak is 14% above that on Hartree–Fock's levels, and its rate at kT = 3 eV is 17% above theirs."}, "in_ωB97M-V": {"dipole_moment_D": 3.32, "mean_polarisability_Å³": 5.29}, "atoms_in_ωB97X-D3(BJ)_Å": "Ag 0.000 0.000 0.000; H -0.021 0.576 1.522", "run_times": ["ωB97X-D3(BJ) relaxations of a neutral species, with its vibrations, and its single points in four functionals and with spin–orbit coupling, and its ions at that structure, its Hartree–Fock orbitals and its dipole in small fields, in PySCF (2 atoms): 82 s on 4 vCPUs (AMD EPYC).", "ωB97X-D3(BJ) single points of a neutral and its cation, with the neutral's Hartree–Fock orbitals and G0W0 levels, in PySCF (2 atoms): 12 s on 4 vCPUs (AMD EPYC)."]}